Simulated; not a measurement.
{"formula": "EuFeOSe", "space_group": "P4/nmm", "property": "Mössbauer parameters", "of": {"nucleus": "151Eu"}, "method": {"name": "r²SCAN", "program": "dft", "known_error": "In our tests its isomer shifts missed 26 measured ones by 1.3 mm/s on average, of a range of 14."}, "notes": ["The parameters are for atoms at rest. Velocities are for the γ ray of 21.54 keV. The coupling is eQVzz, for the ground level's tabulated quadrupole moment Q of +903 mb (Stone, IAEA, INDC(NDS)-0833, 2021).", "The isomer shift is against EuF₃, from the density at the nucleus by a straight line that is fitted to the measured shifts of 26 sites. It spreads the shifts of Eu(II) about half as widely again as they are measured. For Eu(III) it has held only in oxides and a fluoride. Beside Cl and Br, r²SCAN left that ion partly divalent, and its shift 4 mm/s too low. We haven't compared this nucleus's calculated couplings with measured ones.", "Spin–orbit coupling is left out, which can move the gradients at and beside Eu. In our tests it moved some heavy elements' by next to nothing, and Bi's in Bi₂Se₃ by over half.", "The gradients are those of the magnetic state, whose order, uneven filling of the orbitals or slight distortion can give a site a gradient or an asymmetry that the structure's symmetry forbids.", "In a metal, Eu that is really trivalent or of intermediate valence can come out too nearly divalent, with a shift that is several mm/s too low.", "The remaining notes are on the crystal's structure and ground state.", "r²SCAN can make the volume of a compound of divalent Eu 5% too small. It also binds trivalent Eu too weakly, by about 0.6 eV for each Eu atom beyond its usual error, in our test against measurement.", "In square sheets of Fe in tetrahedra, r²SCAN gives moments that are too large, and often a gap. Real crystals with such sheets are mostly metals, with smaller moments or, as in FeSe and LiFeAs, no magnetic order.", "r²SCAN can give a metal moments that are too large, or that the real one lacks, and can choose the wrong order.", "r²SCAN puts the magnetic metals Cr, Fe and Co too low in energy beside many of their compounds, so this crystal's energy above the hull may be too high."], "caution": "The crystal's structure or ground state is in some doubt; see the notes after the results.", "structure": {"origin_choice": 2, "cell": {"a": 3.928, "c": 9.228}, "sites": [["Eu", "2c", 0.25, 0.25, 0.3746], ["Fe", "2a", 0.75, 0.25, 0], ["O", "2b", 0.75, 0.25, 0.5], ["Se", "2c", 0.25, 0.25, 0.8272]], "relaxed_in": "r²SCAN", "starting_structure": "a guess, made by putting other elements into another crystal's structure, and relaxing or resizing it with learned potentials"}, "values": {"sites": {"Eu": {"isomer_shift_mm_per_s": -2.5, "quadrupole_coupling_mm_per_s": null}}}, "ground_state": {"method": "r²SCAN", "program": "dft", "energy_above_hull_meV_per_atom": 51, "magnetic_order": "ferrimagnetic"}, "notes_on_the_results": {"notes": ["At Eu the calculation gives a quadrupole coupling eQVzz of +17.34 mm/s, from Vzz = +13.8 along c and η = 0, with Vzz in 10²¹ V/m².", "No quadrupole coupling is given as a value, since the f shell isn't half full, and this calculation can't be relied on for which of its orbitals are filled.", "No hyperfine field is given, since in our tests at Eu and Gd its contact part was 3 to 8 times the whole measured field.", "The remaining notes are on the crystal's structure and ground state.", "Its Eu has a moment of about 6 μB, which marks it as trivalent, or nearly so. The real trivalent ion has no moment in its ground state, since its orbital moment, which is left out here, cancels its spin. r²SCAN also puts its one empty majority-spin 4f level at or just above the Fermi level, which closes any real gap or makes it far too narrow.", "r²SCAN puts europium's filled 4f states too high, which often closes a gap, and then makes its magnetic order unreliable."]}, "run_times": {"this_property": ["r²SCAN single point with electric field gradients, 2 runs (8 atoms, spin-polarised): 62 s (1,280 k-points) and 1.8 min (2,700 k-points) on 16 vCPUs (Intel Xeon)."]}}